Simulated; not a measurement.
{"formula": "Ta2OsB2", "space_group": "P4/mnc", "property": "Mössbauer parameters", "of": {"nucleus": "189Os"}, "method": {"name": "r²SCAN", "program": "dft", "known_error": "These runs use's own PAW data, which differ from the ground state's."}, "notes": ["The parameters are for atoms at rest. Velocities are for the γ ray of 36.2 keV. The coupling is eQVzz, for the ground level's tabulated quadrupole moment Q of +860 mb (Stone, IAEA, INDC(NDS)-0833, 2021).", "The isomer shift is against a source of ¹⁸⁹Ir, from the density at the nucleus by a straight line that is fitted to the measured shifts of 5 sites. So few sites, none of them in an alloy, make the known error itself unsure, and three of them are complex ions, which we calculated in salts of our own choice. We haven't compared this nucleus's calculated couplings with measured ones.", "Spin–orbit coupling is left out, which can move the gradients at and beside Ta and Os. In our tests it moved some heavy elements' by next to nothing, and Bi's in Bi₂Se₃ by over half."], "values": {"sites": {"Os": {"isomer_shift_mm_per_s": -0.46, "quadrupole_coupling_mm_per_s": -4.92, "Vzz_1e21_V_per_m2": -6.91, "asymmetry": 0, "Vzz_axis": "along c"}}}, "structure": {"cell": {"a": 5.878, "c": 6.865}, "sites": [["Ta", "8h", 0.1642, 0.3142, 0], ["Os", "4e", 0, 0, 0.2784], ["B", "8g", 0.1146, 0.6146, 0.25]], "relaxed_in": "r²SCAN", "starting_structure": "a calculated one from the Materials Project"}, "ground_state": {"method": "r²SCAN", "program": "dft", "energy_above_hull_meV_per_atom": 11, "magnetic_order": "none"}, "notes_on_the_results": {"notes": ["By Löwdin's projections in the DFT code, Os's d orbitals hold 6.86 electrons, and dxy + dx²−y² − (dxz + dyz)/2 − dz² is −0.20, with z along the axis of Vzz. These counts move charge from anions to cations, so they compare only between sites with like neighbours, and to about 0.03 electron. A positive imbalance makes Vzz more positive, but uneven p orbitals, which aren't counted, often outweigh it."]}, "run_times": {"this_property": ["r²SCAN single point with electric field gradients (20 atoms, 768 k-points): 2.8 min on 4 vCPUs (Intel Xeon).", "r²SCAN single point with electric field gradients on a coarser k-mesh as a check (20 atoms, 360 k-points): 68 s on 4 vCPUs (Intel Xeon).", "r²SCAN single point (20 atoms, 360 k-points): 15 s on 16 vCPUs (AMD EPYC).", "Together these used 20 vCPU-minutes."]}}